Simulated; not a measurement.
{"formula": "Fe3TeO8", "space_group": "P2", "property": "phonon spectrum", "method": {"name": "harmonic phonons by finite displacements in r²SCAN+U", "program": "The DFT code for the forces and phonopy 4.13 for the interpolation, with our own scripts for the force constants and sums", "known_error": "In our tests of r²SCAN on magnetic insulators, mostly with a U, the highest optical frequency at Γ, without any longitudinal shift, was typically 1% from the measured one and at worst 35% (17 crystals), and the entropy, which lacks the spins' part, up to 22% too low (4)."}, "notes": ["The force constants are from frozen waves at 8 distinct wavevectors, on a superlattice that is at least 9 Å across.", "The sums over the modes are given whether or not the crystal survives to each temperature, and leave out anharmonicity, thermal expansion and the spins' part.", "The forces are those of its calculated ferrimagnetic order at 0 K.", "An instability between the calculated wavevectors could be missed, as could a weak one to a uniform strain.", "The Debye temperature is that of a Debye spectrum with the same mean frequency, and can lie far from the usual one, which rests on the sound waves.", "Wavevectors q are in the reciprocal axes of the conventional cell.", "The values leave out spin–orbit coupling.", "The remaining notes are on the crystal's structure and ground state.", "In our tests on oxides, the gap in r²SCAN with a U missed measured ones by 0.5 eV on average, and was about as often too wide as too narrow.", "r²SCAN+U can choose the wrong magnetic order, or give one to a crystal that really has none."], "caution": "Some of these results are doubtful; see the notes after them.", "values": {"has_imaginary_modes": false, "highest_frequency_cm-1": 746, "optical_frequencies_at_gamma_cm-1": [167, 184, 194, 211, 231, 237, 249, 252, 260, 283, 307, 311, 314, 341, 344, 347, 392, 410, 413, 420, 465, 468, 499, 508, 523, 528, 562, 600, 617, 636, 642, 687, 732], "frequencies_at_zone_boundary_cm-1": {"q = (0, 1/2, 0)": [67, 107, 135, 139, 178, 205, 217, 222, 226, 255, 265, 297, 301, 302, 303, 331, 333, 344, 394, 395, 399, 422, 435, 444, 477, 500, 510, 540, 558, 562, 611, 626, 645, 672, 691, 728], "q = (0, 0, 1/2)": [107, 115, 129, 153, 159, 181, 207, 230, 244, 251, 255, 260, 289, 300, 305, 313, 326, 346, 362, 374, 390, 395, 449, 473, 476, 498, 536, 540, 551, 554, 606, 626, 640, 678, 683, 732], "q = (1/2, 1/2, 0)": [107, 107, 142, 173, 185, 195, 228, 239, 245, 255, 256, 261, 278, 297, 310, 320, 330, 348, 383, 388, 416, 417, 447, 448, 465, 482, 523, 523, 545, 565, 598, 627, 672, 677, 722, 723], "q = (1/2, 0, 0)": [119, 133, 152, 155, 197, 208, 214, 219, 246, 249, 256, 262, 276, 300, 302, 304, 330, 333, 369, 371, 394, 400, 423, 467, 473, 491, 519, 528, 544, 576, 588, 615, 677, 695, 709, 729], "q = (1/2, 0, 1/2)": [121, 135, 140, 143, 193, 201, 202, 214, 250, 263, 270, 282, 292, 300, 302, 312, 324, 333, 348, 354, 413, 417, 435, 464, 485, 495, 501, 513, 558, 566, 595, 617, 647, 666, 682, 731], "q = (0, 1/2, 1/2)": [132, 151, 162, 172, 176, 200, 206, 210, 246, 254, 268, 271, 284, 296, 299, 313, 348, 356, 364, 390, 395, 415, 446, 452, 490, 498, 536, 536, 554, 569, 582, 618, 661, 675, 680, 729], "q = (1/2, 1/2, 1/2)": [137, 143, 152, 161, 168, 176, 186, 186, 251, 257, 268, 285, 287, 307, 315, 320, 346, 346, 368, 388, 405, 407, 450, 475, 477, 491, 495, 513, 576, 593, 595, 614, 658, 661, 669, 722]}, "dispersion_cm-1": {"(ζ, 0, 0)": {"ζ = 0": [0, 0, 0, 167, 184, 194, 211, 231, 237, 249, 252, 260, 283, 307, 311, 314, 341, 344, 347, 392, 410, 413, 420, 465, 468, 499, 508, 523, 528, 562, 600, 617, 636, 642, 687, 732], "ζ = 1/4*": [66, 83, 124, 165, 181, 204, 214, 230, 239, 247, 252, 271, 292, 294, 307, 321, 329, 333, 351, 387, 404, 406, 423, 460, 474, 494, 512, 523, 556, 561, 588, 610, 645, 675, 696, 740], "ζ = 1/2": [119, 133, 152, 155, 197, 208, 214, 219, 246, 249, 256, 262, 276, 300, 302, 304, 330, 333, 369, 371, 394, 400, 423, 467, 473, 491, 519, 528, 544, 576, 588, 615, 677, 695, 709, 729]}, "(0, ζ, 0)": {"ζ = 0": [0, 0, 0, 167, 184, 194, 211, 231, 237, 249, 252, 260, 283, 307, 311, 314, 341, 344, 347, 392, 410, 413, 420, 465, 468, 499, 508, 523, 528, 562, 600, 617, 636, 642, 687, 732], "ζ = 1/4*": [41, 62, 93, 156, 173, 208, 218, 219, 243, 252, 270, 272, 277, 302, 317, 330, 338, 353, 361, 381, 414, 417, 423, 461, 473, 503, 504, 535, 538, 561, 602, 624, 639, 661, 681, 735], "ζ = 1/2": [67, 107, 135, 139, 178, 205, 217, 222, 226, 255, 265, 297, 301, 302, 303, 331, 333, 344, 394, 395, 399, 422, 435, 444, 477, 500, 510, 540, 558, 562, 611, 626, 645, 672, 691, 728]}, "(0, 0, ζ)": {"ζ = 0": [0, 0, 0, 167, 184, 194, 211, 231, 237, 249, 252, 260, 283, 307, 311, 314, 341, 344, 347, 392, 410, 413, 420, 465, 468, 499, 508, 523, 528, 562, 600, 617, 636, 642, 687, 732], "ζ = 1/4*": [54, 74, 129, 171, 180, 190, 197, 209, 220, 236, 257, 280, 289, 301, 310, 325, 341, 344, 363, 366, 391, 410, 437, 466, 474, 497, 517, 531, 542, 560, 598, 628, 637, 659, 687, 732], "ζ = 1/2": [107, 115, 129, 153, 159, 181, 207, 230, 244, 251, 255, 260, 289, 300, 305, 313, 326, 346, 362, 374, 390, 395, 449, 473, 476, 498, 536, 540, 551, 554, 606, 626, 640, 678, 683, 732]}}, "density_of_states": {"bin_width_cm-1": 40, "percent_of_modes": [0, 1, 3, 6, 7, 7, 9, 10, 8, 6, 6, 6, 6, 6, 5, 4, 5, 3, 3]}, "mean_frequency_cm-1": 383, "mean_frequency_by_element_cm-1": {"Fe": 253, "Te": 247, "O": 449}, "debye_temperature_of_the_mean_frequency_K": 735, "widest_gap_cm-1": 0, "zero_point_energy_meV_per_atom": 71.2, "vibrational_free_energy_meV_per_atom": {"50 K": 71, "100 K": 70, "200 K": 64, "298 K": 50, "600 K": -26, "1000 K": -182}, "vibrational_entropy_J_per_K_mol_atoms": {"50 K": 0.5, "100 K": 2.9, "200 K": 9.8, "298 K": 16.4, "600 K": 31.2, "1000 K": 43.3}, "isochoric_heat_capacity_J_per_K_mol_atoms": {"50 K": 1.5, "100 K": 6.1, "200 K": 14.2, "298 K": 18.6, "600 K": 23.0, "1000 K": 24.2}, "isochoric_specific_heat_at_298_K_J_per_g_K": 0.527, "mean_on_site_force_constant_N_per_m": {"Fe": 251, "Te": 634, "O": 214}, "rms_displacement_along_one_axis_at_298_K_Å": null, "rms_displacement_along_one_axis_at_0_K_Å": null, "rms_displacement_by_axis_at_298_K_Å": null}, "structure": {"cell": {"a": 4.554, "b": 5.546, "c": 4.953, "beta": 90.86}, "sites": [["Fe", "1a", 0, 0, 0], ["Fe", "1b", 0, 0.3188, 0.5], ["Fe", "1c", 0.5, 0.4798, 0], ["Te", "1d", 0.5, 0.8096, 0.5], ["O", "2e", 0.2098, 0.275, 0.8165], ["O", "2e", 0.247, 0.0443, 0.334], ["O", "2e", 0.2741, 0.7759, 0.8206], ["O", "2e", 0.269, 0.5507, 0.3315]], "relaxed_in": "r²SCAN+U (U = 2.5 eV on Fe)", "starting_structure": "a calculated one from the Alexandria database"}, "ground_state": {"method": "r²SCAN+U", "program": "dft", "energy_above_hull_meV_per_atom": 71, "magnetic_order": "ferrimagnetic"}, "notes_on_the_results": {"notes": ["With so small a gap the electrons are smeared by 0.15 eV, as a metal's are, which can put some of them across it.", "The band gap in r²SCAN+U is too small for Born charges, so the LO–TO splitting is left out near Γ, and the top of each band of modes may be too low. So may the highest frequency, and any gap between the bands may be too wide or not be real.", "No mode is imaginary at the wavevectors that were calculated. Between them the interpolation dips to 22i cm⁻¹ in a few modes, which is probably its own error. Calculated directly at q = (1/8, 0, −1/8), where it gave 9i, the lowest mode is 36 cm⁻¹.", "The zone's boundary is listed only where a wave doubles the cell. The softest mode there has 48% of its kinetic energy on Te, 29% on O and 23% on Fe.", "The spectrum has no gap wider than 6 cm⁻¹.", "The displacements are unsettled and may be far off, and the sums at 50 to 200 K are less sure than the rest, since they rest on the longest waves, which the interpolation makes too soft.", "The dispersion's lines are in the reciprocal axes of the conventional cell, and run from Γ up to the wave that doubles the primitive cell. A point with * is interpolated, which is least sure for the lowest branches, and can make a real mode imaginary. On a superlattice under 10 Å across, a low mode with * can be off by half or more, as one was in our test of HfVGe. Here the interpolation may well make the lowest modes too soft. Without the LO–TO splitting, its longitudinal modes may be too low at ζ = 0, and any interpolated point is less sure."]}, "run_times": {"this_property": ["r²SCAN+U single point, 187 runs (spin-polarised): from 22 s (12 atoms, 512 k-points) to 13 min (96 atoms, 64 k-points) on 16 vCPUs, summing to 5.3 h.", "phonopy, phonon spectrum and thermal properties from given force constants (12 atoms): 3 s on 4 vCPUs (AMD EPYC).", "phonopy, phonon density of states from given force constants (12 atoms): 2 s on 4 vCPUs (AMD EPYC).", "phonopy, phonon dispersion from given force constants (12 atoms): 1 s on 4 vCPUs (AMD EPYC).", "Together these used 84 vCPU-hours."]}}